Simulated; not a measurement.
{"material": "amorphous Ti₀.₈Hf₀.₂O₂ on monolayer WSe₂", "family": "amorphous insulators on monolayer channels", "design": {"channel": "WSe2", "host": "Ti", "guest": "Hf", "share": 0.2, "nitrogen": 0}, "what": "one cell of amorphous Ti₀.₈Hf₀.₂O₂", "formula": "Hf7Ti28O70", "method": "Quenched from the melt with the learned potential PET-MAD, which also gave the vibrations, and relaxed with its cell in r²SCAN (our DFT code). The gap with vibrations is from one snapshot, so its difference from the gap at rest is noisy. A gap is at Γ. It passes over one filled level for every 20 anions, and up to as many empty ones that are spread over fewer than ten atoms. The number of empty levels that are passed over is 0 in r²SCAN, 0 in HSE06, and in dielectric-dependent PBE0 0 at rest and 4 in the snapshot. So those four gaps may not all end on the same level. With no empty level passed over in each, and the same filled ones, the gaps would be 3.42, 4.64, 5.07 and 4.57 eV. Our DFT code is version 0.2.0, and VASP is version 6.6.1, in our patched build r10. PET-MAD gives forces in two ways, as the gradient of its energy and by a quicker direct prediction, which needn't agree with it. This cell was quenched with the gradient, and the glasses in the method's own check against measurements with the direct forces. The optical permittivity is from r²SCAN in VASP.", "check_against_measurements": {"summary": "This method failed its check, against 20 barriers for holes by photoemission on MoS₂ and WS₂ of one or more layers. A change of insulator was 1.31 eV off (root mean square), where 0.5 was allowed and predicting no change gives 1.28. The values were 1.0 eV off, and the worst, one each of TiO₂ and ZnO, 2.5 eV. Three changes of channel on silica were 0.95 eV off, against 0.57. Six conduction edges by internal photoemission were from 0.4 eV too low to 1.4 eV too high. These figures are from before hydrogen was tethered to the anions in the melt. The channel's gap, which the barrier for electrons subtracts, is unchecked, as are the density, the permittivity and the bonds.", "properties": {}}, "caveats": ["By our own rule, a cell is partly crystallised if its cations' strongest Bragg peak is over half a perfect crystal's. Glassy ones have 0.15 to 0.4 of it, and some lie between.", "The hybrid's gaps of these glasses can miss those of real films by about 2 eV either way. Silica's is 9.9 eV against a measured 8.9 (Afanas'ev and Stesmans, 2000)."], "quench_ps": 14.4, "partly_crystallised": false, "density_g_cm3": 4.524, "optical_permittivity_zz": 4.623, "gap_ev": {"r2scan": 3.422, "hse06": 4.635, "dielectric_dependent_pbe0": 5.074, "dielectric_dependent_pbe0_with_vibrations": 4.978}, "cations": {"Hf": {"anions_around": 6.143, "median_bond_angstrom": 2.107}, "Ti": {"anions_around": 5.571, "median_bond_angstrom": 1.921}}, "largest_force_left_ev_angstrom": 0.042, "structure_from_learned_potential": {"lattice_angstrom": [[11.112, 0.0, 0.0], [0.0, 11.112, 0.0], [0.0, 0.0, 11.112]], "sites_fractional": [["Hf", 0.1488, 0.1106, 0.7632], ["O", 0.9159, 0.8916, 0.4344], ["O", 0.1197, 0.9835, 0.8892], ["Ti", 0.1993, 0.422, 0.1283], ["O", 0.9656, 0.5124, 0.0041], ["O", 0.0971, 0.8525, 0.2848], ["O", 0.5437, 0.0576, 0.4443], ["O", 0.4469, 0.3825, 0.5441], ["O", 0.5427, 0.5714, 0.6496], ["O", 0.3213, 0.6272, 0.631], ["O", 0.8497, 0.7415, 0.1047], ["O", 0.5192, 0.1548, 0.6467], ["O", 0.9384, 0.6615, 0.3512], ["O", 0.2745, 0.255, 0.2019], ["Ti", 0.986, 0.9758, 0.3011], ["Hf", 0.4476, 0.2517, 0.1271], ["Ti", 0.4823, 0.7262, 0.6196], ["O", 0.1798, 0.313, 0.6847], ["Hf", 0.4341, 0.0935, 0.8172], ["Ti", 0.6645, 0.3621, 0.2763], ["O", 0.3473, 0.2125, 0.4515], ["Ti", 0.6072, 0.0048, 0.6133], ["Ti", 0.3022, 0.6362, 0.8003], ["O", 0.5622, 0.858, 0.5407], ["O", 0.9579, 0.1162, 0.7105], ["O", 0.6479, 0.3181, 0.456], ["O", 0.9288, 0.1089, 0.4353], ["Ti", 0.2319, 0.1557, 0.3259], ["O", 0.1685, 0.3971, 0.9822], ["O", 0.214, 0.8063, 0.7671], ["O", 0.6189, 0.4283, 0.873], ["O", 0.14, 0.5526, 0.8146], ["Ti", 0.881, 0.4677, 0.6239], ["Ti", 0.6657, 0.5647, 0.7711], ["O", 0.138, 0.7504, 0.5185], ["Ti", 0.1007, 0.3804, 0.817], ["O", 0.5063, 0.6297, 0.1474], ["O", 0.2197, 0.5043, 0.4459], ["O", 0.6104, 0.5064, 0.3453], ["Ti", 0.2753, 0.6546, 0.4651], ["Hf", 0.5084, 0.517, 0.0073], ["O", 0.7611, 0.029, 0.6018], ["Hf", 0.2615, 0.3553, 0.5304], ["Ti", 0.2228, 0.8848, 0.6262], ["Ti", 0.5345, 0.6779, 0.2959], ["Ti", 0.6684, 0.2856, 0.9332], ["O", 0.2507, 0.6955, 0.9511], ["Ti", 0.0811, 0.6302, 0.9622], ["O", 0.8301, 0.2945, 0.9977], ["O", 0.3724, 0.4234, 0.0974], ["Ti", 0.5134, 0.2204, 0.4821], ["Ti", 0.4477, 0.9214, 0.1017], ["Ti", 0.439, 0.9288, 0.4079], ["Ti", 0.9235, 0.0116, 0.5772], ["O", 0.1067, 0.9986, 0.6], ["O", 0.5731, 0.9618, 0.773], ["O", 0.4482, 0.0707, 0.1478], ["O", 0.8117, 0.2894, 0.2599], ["O", 0.2924, 0.8568, 0.1137], ["O", 0.5793, 0.8733, 0.0158], ["O", 0.3936, 0.5252, 0.8687], ["O", 0.954, 0.3844, 0.7479], ["O", 0.3082, 0.0147, 0.6962], ["O", 0.8812, 0.0463, 0.942], ["O", 0.5223, 0.1981, 0.9544], ["O", 0.7314, 0.2077, 0.8109], ["O", 0.8247, 0.57, 0.7899], ["O", 0.978, 0.7326, 0.8744], ["Ti", 0.8924, 0.1762, 0.8585], ["O", 0.086, 0.8025, 0.0462], ["O", 0.9271, 0.3871, 0.4893], ["O", 0.6846, 0.7318, 0.7124], ["O", 0.2924, 0.6989, 0.3066], ["O", 0.3716, 0.9583, 0.9351], ["O", 0.0562, 0.2292, 0.8817], ["O", 0.5277, 0.2589, 0.2876], ["O", 0.4655, 0.6351, 0.4508], ["O", 0.1414, 0.2684, 0.4253], ["O", 0.6075, 0.6489, 0.9148], ["O", 0.7821, 0.8388, 0.8774], ["O", 0.6014, 0.3666, 0.1017], ["O", 0.9046, 0.9634, 0.1691], ["O", 0.1528, 0.5884, 0.135], ["Ti", 0.2263, 0.869, 0.9375], ["Ti", 0.9001, 0.4039, 0.1056], ["O", 0.925, 0.8468, 0.6467], ["O", 0.448, 0.7559, 0.7749], ["O", 0.3077, 0.0076, 0.3572], ["O", 0.9181, 0.629, 0.5978], ["Ti", 0.6154, 0.8161, 0.8668], ["O", 0.0356, 0.3645, 0.2013], ["Ti", 0.5787, 0.4761, 0.5118], ["Ti", 0.1866, 0.7548, 0.1927], ["Ti", 0.9751, 0.7448, 0.4884], ["Hf", 0.9181, 0.8765, 0.0046], ["O", 0.3501, 0.8302, 0.524], ["O", 0.7901, 0.5023, 0.1843], ["O", 0.0826, 0.1137, 0.2703], ["O", 0.486, 0.8496, 0.2716], ["Hf", 0.9673, 0.2696, 0.3609], ["O", 0.7168, 0.4595, 0.6199], ["O", 0.2922, 0.188, 0.8465], ["Ti", 0.8197, 0.6606, 0.236], ["Ti", 0.858, 0.7373, 0.7517], ["O", 0.6881, 0.7248, 0.3076]]}, "structure_after_r2scan": {"lattice_angstrom": [[11.337, 0.071, 0.05], [0.071, 11.19, 0.05], [0.05, 0.05, 10.734]], "sites_fractional": [["Hf", 0.1456, 0.1155, 0.7662], ["O", 0.9145, 0.8944, 0.4293], ["O", 0.1075, 0.9818, 0.8926], ["Ti", 0.2048, 0.4178, 0.1326], ["O", 0.9862, 0.4895, 0.9764], ["O", 0.0958, 0.8493, 0.2893], ["O", 0.54, 0.0586, 0.4462], ["O", 0.4431, 0.3842, 0.5432], ["O", 0.5393, 0.5686, 0.6558], ["O", 0.3258, 0.6238, 0.6333], ["O", 0.8637, 0.7498, 0.1002], ["O", 0.517, 0.1531, 0.6529], ["O", 0.9453, 0.6618, 0.3468], ["O", 0.2758, 0.2541, 0.2067], ["Ti", 0.9917, 0.9792, 0.2967], ["Hf", 0.4455, 0.2497, 0.1293], ["Ti", 0.4834, 0.7253, 0.6207], ["O", 0.1777, 0.3145, 0.6969], ["Hf", 0.4278, 0.0906, 0.819], ["Ti", 0.6622, 0.3526, 0.2822], ["O", 0.3441, 0.2124, 0.4613], ["Ti", 0.6085, 0.0053, 0.6142], ["Ti", 0.3065, 0.6356, 0.8059], ["O", 0.5587, 0.8601, 0.5417], ["O", 0.9602, 0.1269, 0.7014], ["O", 0.6434, 0.3162, 0.4629], ["O", 0.9282, 0.1095, 0.4301], ["Ti", 0.2311, 0.1538, 0.3341], ["O", 0.1879, 0.3819, 0.983], ["O", 0.2164, 0.8097, 0.767], ["O", 0.617, 0.4283, 0.8705], ["O", 0.1492, 0.5531, 0.8154], ["Ti", 0.8801, 0.474, 0.6195], ["Ti", 0.6674, 0.566, 0.7711], ["O", 0.1404, 0.7487, 0.5203], ["Ti", 0.0879, 0.3855, 0.8308], ["O", 0.504, 0.6345, 0.1465], ["O", 0.2195, 0.5027, 0.4471], ["O", 0.6162, 0.503, 0.3391], ["Ti", 0.273, 0.6523, 0.4678], ["Hf", 0.5105, 0.5142, 0.0129], ["O", 0.7605, 0.027, 0.6033], ["Hf", 0.259, 0.3552, 0.5377], ["Ti", 0.2234, 0.8902, 0.6221], ["Ti", 0.5441, 0.6805, 0.2957], ["Ti", 0.6645, 0.2845, 0.929], ["O", 0.2502, 0.6981, 0.9573], ["Ti", 0.0824, 0.6311, 0.9583], ["O", 0.8236, 0.2948, 0.9942], ["O", 0.3762, 0.4247, 0.1104], ["Ti", 0.5077, 0.2215, 0.4851], ["Ti", 0.439, 0.9207, 0.1037], ["Ti", 0.4387, 0.9299, 0.4132], ["Ti", 0.922, 0.0127, 0.5768], ["O", 0.1028, 0.9975, 0.5989], ["O", 0.5699, 0.9592, 0.7771], ["O", 0.4397, 0.0691, 0.1521], ["O", 0.8129, 0.2952, 0.2605], ["O", 0.2846, 0.8611, 0.1195], ["O", 0.5729, 0.8706, 0.0218], ["O", 0.3951, 0.5242, 0.8759], ["O", 0.9506, 0.3855, 0.7434], ["O", 0.3037, 0.0205, 0.6908], ["O", 0.8714, 0.0498, 0.9276], ["O", 0.5202, 0.1986, 0.9519], ["O", 0.7306, 0.217, 0.7985], ["O", 0.8238, 0.5708, 0.7924], ["O", 0.9789, 0.7307, 0.8674], ["Ti", 0.8873, 0.1837, 0.8495], ["O", 0.0863, 0.8007, 0.0438], ["O", 0.9275, 0.3936, 0.4826], ["O", 0.6834, 0.7307, 0.7085], ["O", 0.2892, 0.6942, 0.3043], ["O", 0.368, 0.953, 0.9351], ["O", 0.048, 0.2312, 0.8888], ["O", 0.5259, 0.2514, 0.293], ["O", 0.4715, 0.6319, 0.4496], ["O", 0.1394, 0.2673, 0.4331], ["O", 0.6096, 0.6471, 0.919], ["O", 0.7819, 0.837, 0.8787], ["O", 0.6003, 0.3632, 0.1053], ["O", 0.9163, 0.9721, 0.1578], ["O", 0.145, 0.5833, 0.1315], ["Ti", 0.2221, 0.8703, 0.94], ["Ti", 0.9051, 0.4008, 0.0953], ["O", 0.9242, 0.8496, 0.6467], ["O", 0.4482, 0.7542, 0.7798], ["O", 0.3028, 0.0064, 0.3732], ["O", 0.9204, 0.6343, 0.5954], ["Ti", 0.6184, 0.8144, 0.8714], ["O", 0.0361, 0.36, 0.1966], ["Ti", 0.5743, 0.4772, 0.5121], ["Ti", 0.1832, 0.7505, 0.1922], ["Ti", 0.9806, 0.7499, 0.4828], ["Hf", 0.9273, 0.8856, 0.991], ["O", 0.3522, 0.8237, 0.5253], ["O", 0.808, 0.5111, 0.1635], ["O", 0.0889, 0.1134, 0.2696], ["O", 0.483, 0.8469, 0.2747], ["Hf", 0.9703, 0.2711, 0.3585], ["O", 0.719, 0.4715, 0.6106], ["O", 0.2852, 0.1756, 0.8617], ["Ti", 0.8284, 0.6633, 0.2293], ["Ti", 0.8556, 0.7356, 0.7484], ["O", 0.695, 0.7235, 0.3026]]}, "run_times": ["r²SCAN and HSE06 on the channel in our DFT code, 2 runs (3 to 12 atoms): 24 to 45 s each on 16 vCPUs (AMD EPYC, Intel Xeon).", "melt and quench of the film with PET-MAD, 16 runs (132 atoms): 1,188 to 2,340 s each on 4 vCPUs (AMD EPYC, Intel Xeon).", "relaxation of the sheet on the film with PET-MAD and D3, 16 runs (168 atoms): 568 to 807 s each on 4 vCPUs (AMD EPYC).", "r²SCAN+rVV10 relaxation of the stack in our DFT code, 16 runs (168 atoms): 85 to 200 s each on 16 vCPUs (AMD EPYC, Intel Xeon).", "melt, quench and vibrations of the glass with PET-MAD, on its energy's gradient, 6 runs (105 atoms): 3,963 to 4,126 s each on 4 vCPUs (AMD EPYC).", "r²SCAN relaxation of the glass in our DFT code, 6 runs (105 atoms): 159 to 551 s each on 16 vCPUs (AMD EPYC, Intel Xeon).", "levels of the glass in our DFT code, once with HSE06 and twice with dielectric-dependent PBE0, 6 runs (105 atoms): 315 to 553 s each on 16 vCPUs (AMD EPYC, Intel Xeon)."]}